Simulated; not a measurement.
{"formula": "SrAlF6", "space_group": "Fm-3m", "property": "magnetocrystalline anisotropy and orbital moments", "method": {"name": "r²SCAN with spin–orbit coupling, by second variation with a local stand-in for r²SCAN's exchange–correlation kernel in the spins' response", "program": "dft", "known_error": "On 20 ferromagnetic metals in our tests, given their measured structures and orders, it had the measured easy direction for 15 and the anisotropy constant within a factor of two for 10, but another order can reverse its sign."}, "notes": ["These values belong to the calculated collinear order, which may well not be the real one, and another order would have others.", "The finest k-mesh has 343 points, with 90 empty bands and a smearing of 0.1 eV.", "By its cubic symmetry the crystal has no anisotropy of second order.", "The remaining notes are on the crystal's structure and ground state.", "r²SCAN can give a metal moments that are too large, or that the real one lacks, and can choose the wrong order."], "caution": "The crystal's structure or ground state is in some doubt; see the notes after the results.", "structure": {"cell": {"a": 8.408}, "sites": [["Sr", "4a", 0, 0, 0], ["Al", "4b", 0.5, 0.5, 0.5], ["F", "24e", 0.2869, 0, 0]], "relaxed_in": "r²SCAN", "starting_structure": "a calculated one from the Alexandria database"}, "values": {"anisotropy_constant_MJ_per_m3": null}, "ground_state": {"method": "r²SCAN", "program": "dft", "energy_above_hull_meV_per_atom": 168, "magnetic_order": "ferromagnetic", "kind_of_order_is_decided_in_this_method": false}, "notes_on_the_results": {"notes": ["None of the figures below is given as a value, since it is an oxide or a halide that comes out as a metal, which is often false and then spoils the anisotropy.", "Spin–orbit coupling is added to the collinear state by second variation. In r²SCAN the spin moments within atomic spheres are F 0.16 μB. The net spin moment gives μ₀M = 0.08 T.", "Orbital moments within atomic spheres, in second variation, with the spins along a, and positive where parallel to the atom's spin: F 0.007 μB.", "The remaining notes are on the crystal's structure and ground state.", "The magnetic order is undecided, since the lowest states are too close to rank with confidence.", "The crystal's carriers and moments are those of holes in its anions' p bands. A functional without exact exchange spreads such holes too far, and so can a hybrid on the same symmetric structure. A real crystal would probably trap them, on single anions or in bonds between two, and not be a magnetic metal."]}, "run_times": {"this_property": ["r²SCAN single point with force-theorem magnetic anisotropy (8 atoms, 7×7×7 k-mesh, spin-polarised): 21 s on 4 vCPUs (AMD EPYC)."]}}